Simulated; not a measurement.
{"formula": "SrBeNpN3", "space_group": "P2_1/m", "property": "electric field gradients and quadrupole couplings", "method": {"name": "r²SCAN", "program": "dft", "known_error": "In our tests on 74 crystals, none a known magnet or with a U, 83 quadrupole couplings lay typically 10% from the measured ones, but small ones can be far off, and in four salts with nearly degenerate d orbitals Fe's Mössbauer splittings were mostly 1.6 to 3 times too large."}, "notes": ["The gradients are for atoms at rest. Vzz is the tensor's principal value of largest size. A coupling is the size of eQVzz/h, for the isotope's tabulated quadrupole moment Q (Stone, IAEA, INDC(NDS)-0833, 2021). A site's number counts its element's sites in the structure's order.", "Spin–orbit coupling is left out, which can move the gradients at and beside Np. In our tests it moved some heavy elements' by next to nothing, and Bi's in Bi₂Se₃ by over half.", "The gradients are those of the magnetic state, whose order, uneven filling of the orbitals or slight distortion can give a site a gradient or an asymmetry that the structure's symmetry forbids. Where it makes a site's atoms differ, the largest is given. An NQR line leaves out the hyperfine field of that order, which would split it.", "The remaining notes are on the crystal's structure and ground state.", "A partly filled 5f shell has several states in r²SCAN, and a calculation can end in one that is up to 0.1 eV per atom above the lowest, with another gap and another ranking of the magnetic orders.", "The ground state's moments on neptunium are the spins alone, without the orbital moments that spin–orbit coupling brings. The real moments on neptunium, and their order, may be quite different, or they may vanish.", "r²SCAN puts the filled 5f levels of neptunium too high and the empty ones too low, so the real gap may be much wider than r²SCAN's.", "The ground state's two gaps alone don't show whether spin–orbit coupling has inverted the bands.", "With spin–orbit coupling a gap in r²SCAN is usually too narrow, unless the bands are inverted, so it needn't be nearer the real one than the gap without.", "r²SCAN can choose the wrong magnetic order, or give one to a crystal that really has none."], "caution": "Some of these results are doubtful; see the notes after them.", "values": {"sites": {"Sr": {"Vzz_1e21_V_per_m2": -5.17, "asymmetry": 0.2, "isotope": "87Sr", "quadrupole_coupling_size_MHz": 38.1, "highest_NQR_line_MHz": 6.34}, "Be": {"Vzz_1e21_V_per_m2": -0.62, "asymmetry": 0.13, "isotope": "9Be", "quadrupole_coupling_size_MHz": 0.794, "highest_NQR_line_MHz": 0.398}, "Np": {"Vzz_1e21_V_per_m2": null}, "N1": {"Vzz_1e21_V_per_m2": 2.28, "asymmetry": 0.81, "Vzz_axis": "along b", "isotope": "14N", "quadrupole_coupling_size_MHz": 1.12, "highest_NQR_line_MHz": 1.07}, "N2": {"Vzz_1e21_V_per_m2": 0.65, "asymmetry": 0.25, "Vzz_axis": "at 82° to its shortest bond (to Be)", "isotope": "14N", "quadrupole_coupling_size_MHz": 0.323, "highest_NQR_line_MHz": 0.262}, "N3": {"Vzz_1e21_V_per_m2": 0.61, "asymmetry": 0.08, "Vzz_axis": "at 54° to its shortest bond (to Np)", "isotope": "14N", "quadrupole_coupling_size_MHz": 0.303, "highest_NQR_line_MHz": 0.234}}}, "structure": {"cell": {"a": 7.098, "b": 3.444, "c": 7.343, "beta": 104.66}, "sites": [["Sr", "2e", 0.2278, 0.25, 0.1873], ["Be", "2e", 0.6016, 0.25, 0.0649], ["Np", "2e", 0.1696, 0.25, 0.6753], ["N", "2e", 0.469, 0.25, 0.8407], ["N", "2e", 0.8434, 0.25, 0.1242], ["N", "2e", 0.8682, 0.25, 0.5592]], "relaxed_in": "r²SCAN", "starting_structure": "a calculated one from the Alexandria database"}, "ground_state": {"method": "r²SCAN", "program": "dft", "energy_above_hull_meV_per_atom": 32, "magnetic_order": "antiferromagnetic"}, "notes_on_the_results": {"notes": ["In 10²¹ V/m², Vzz comes out as +58.0 (asymmetry 0.42) at Np. That isn't given as a value, since the f shell may be partly filled, and this calculation can't be relied on for which of its orbitals are filled.", "By Löwdin's projections, N1's p orbital along the axis of Vzz holds 1.33 electrons, and the two across it 1.40 each on average; N2's p orbital along the axis of Vzz holds 1.35 electrons, and the two across it 1.38 each on average; N3's p orbital along the axis of Vzz holds 1.32 electrons, and the two across it 1.31 each on average. These counts move charge from anions to cations, so they compare only between sites with like neighbours, and to about 0.03 electron. In our tests an imbalance of under 0.2 electron followed the gradient poorly.", "Where the asymmetry is near 1, Vzz's sign and axis say little.", "The remaining notes are on the crystal's structure and ground state.", "Against the structure on which the magnetic orders were first compared, the lowest one's relaxation strains the crystal by up to 1.4% and shifts atoms by up to 0.10 Å."]}, "run_times": {"this_property": ["r²SCAN single point with electric field gradients (12 atoms, 640 k-points, spin-polarised): 3.5 min on 16 vCPUs (Intel Xeon).", "r²SCAN single point (12 atoms, 640 k-points, spin-polarised): 3.5 min on 16 vCPUs (Intel Xeon).", "Together these used 1.9 vCPU-hours."]}}